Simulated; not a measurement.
{"step": "Ti(C6H6)2* → Ti(cyclo[CCHCHCHCHCH])(C6H6)* + H*", "abbreviations": {"C6H6": "benzene, C6H6"}, "face": "TiN(100)", "about": "Part of a network of reactions for the thermal atomic layer deposition of TiN on itself. The slab was cut from the crystal at rev-vdW-DF2's lattice (a = 4.230 Å), and is 6.4 Å thick, with its lowest 50% of atoms held and N and Ti outermost. In rev-vdW-DF2 it had the lowest surface energy of 6 endings with the film's own formula, of 6 low-index faces that aren't polar, each in its smallest cell. In rev-vdW-DF2's tests of this slab with Cl, CO and an adatom, a finer k-mesh than the energies' moved an energy of adsorption by up to 0.03 eV (1.4%), a wider cell (where the site was the same) by 0.010 eV (0.5%), and more held layers by 0.12 eV (6.2%), where the percentages are of those energies' mean size. Its low work function can bring the program's warning of density in the vacuum, but 7.5 Å more vacuum moved the energies of NH₃, NH₂ and Br by under 0.001 eV (0.1% of their binding). Vibrations are taken on a rigid slab, so by the reduced mass the stretch of a bond to one of its N, other than H's, can be a quarter or more too low.", "method": "Plane-wave PAW DFT in our DFT code. rev-vdW-DF2 made the structures and vibrations, from starts that learned potentials proposed, and r²SCAN+rVV10, optB88-vdW and RPBE are single points on those structures. optB88-vdW is close kin to rev-vdW-DF2, so their agreement shows little, and RPBE has no dispersion, so it binds large fragments too weakly. A star marks what is adsorbed. Each fragment is alone in its cell on a clean face, where a film that grows is crowded and rough. Energies are electronic, with no zero-point energy unless they say so. The slab is Ti60N60, with its lowest 60 atoms held, in a cell of 1.34 nm² by 27.5 Å, with a dipole correction. Its k-mesh is 2×2 shifted for structures and 2×2 shifted for energies, which are extrapolated from a Gaussian smearing of 0.2 eV. Each energy had a search for lower electronic states. rev-vdW-DF2's also tested for a magnet, and the other methods have spin only where it found one. Wavenumbers are with the slab held still, so by the reduced mass the stretch of a bond to one of its atoms is too low, by up to about half where that atom is much the lighter. Reactants and products are each at their lowest found, and apart, from runs that aren't among those timed here. For a metal complex that any cycle doses, a whole silane, H2, O2, O3 and N2O, that is only among the forms in which it lands from the gas. Free molecules and solids were relaxed in rev-vdW-DF2 too, in cells and meshes of their own, and each method has one cutoff for them and the slab. Atoms count as bonded within 1.22 times the sum of their covalent radii plus 0.1 Å, and hollows of different stacking aren't told apart.", "search": "The learned potential PET-MAD began 18 scans and 40 guesses with the bonds half made, and refined the lowest, which it also tried at 24 other places. Another learned potential climbed from 32 copies of the lowest tops. DFT tried 4 of the lowest paths, and a lower one may exist. Moves between sites and conformers are taken to be faster than the step. One calculator jumped between all these structures, which is the likely cause of any warning on its trajectory's energy.", "known_errors": ["Against 15 barriers of small molecules on Ru, Rh, Ir and NiAl, derived from measurements (three are those of functionals that match molecular beams, one of them RPBE), the mean absolute error was 0.41 eV (46% of the mean size) in rev-vdW-DF2, 0.50 (55%) in r²SCAN+rVV10, 0.35 (39%) in optB88-vdW and 0.16 (18%) in RPBE. On average rev-vdW-DF2 put the 7 from the gas 0.56 eV (77%) too low, the 5 splittings on the surface 0.29 eV (31%) too low and the 3 recombinations 0.28 eV (22%) too high. In rev-vdW-DF2, 29 differences between them of over 0.2 eV (0.87 on average) were 58% off, and 86% had the right sign. So rev-vdW-DF2 missed our pass mark (0.2 eV and 25%, with differences under 50% off and 85% right in sign). RPBE met it. Trends between faces are barely tested. No measured case had a halogen, a precursor or a large ligand, or was on Mo or a silicide.", "In all 26 whole reactions that were checked against tabulated enthalpies (of metal halides, carbonyls and RuO₄), all four methods put the way from the gaseous precursor to the film too far uphill, by a mean 1.6 to 1.9 eV a molecule (47% to 57% of the mean size). Their spread doesn't show this error, and how it's shared among the steps is unknown.", "A random 162 steps were searched again on PET-MAD alone, about three times as hard and from another seed. In rev-vdW-DF2 its top was over 0.1 eV lower (about 14% of a typical barrier) in 24, and that much higher in 11. Only 10 of the lower ones were converged saddles that lead to the products, and those were at most 0.5 eV lower.", "As a test of the program alone, VASP made r²SCAN+rVV10 single points on the same structures for 1099 steps of smaller fragments without spin. Its barriers differed from our DFT code's by a mean 0.004 eV (0.6% of their mean size), and by at most 0.03."], "outcome": "The top is a saddle that was converged on DFT's forces, with a negative curvature along its mode. DFT relaxations from its two sides gave the structures before and after it. Those could stop at 0.05 eV/Å, so either may be a shelf and no true minimum.", "top_above_the_reactants_eV": {"rev-vdW-DF2": 1.03, "r²SCAN+rVV10": 0.95, "optB88-vdW": 0.99, "RPBE": 1.0, "range": "0.08 eV, 8% of their mean size (0.08 eV without RPBE)"}, "top_above_the_free_molecule_eV": {"rev-vdW-DF2": 0.1, "r²SCAN+rVV10": -0.2, "optB88-vdW": -0.1, "RPBE": 1.44, "range": "1.64 eV, 357% of their mean size (0.30 eV without RPBE)", "signs": "differ"}, "reaction_energy_eV": {"rev-vdW-DF2": 0.05, "r²SCAN+rVV10": -0.14, "optB88-vdW": -0.15, "RPBE": 0.66, "range": "0.81 eV, 324% of their mean size (0.20 eV without RPBE)", "signs": "differ"}, "rates": {"about": "By transition-state theory, at kT/h over the highest in free energy of the top and the two sides, with no tunnelling, diffusion or count of equivalent paths. Where two fragments meet, a constant is per site, and is to be multiplied by both coverages. The adsorbate's atoms vibrate harmonically on a rigid slab, with imaginary modes and those under 50 cm⁻¹ raised to that, which understates the entropy of what is loosely bound.", "°C": [200, 300, 400], "forward": {"rev-vdW-DF2_zero_point_change_to_the_top_eV": -0.14, "rev-vdW-DF2_prefactor_over_the_top_at_300_°C_per_s": "2.5e+12", "log10_rate_constant_per_s": {"rev-vdW-DF2": [2.9, 4.6, 5.8], "r²SCAN+rVV10": [3.7, 5.3, 6.4], "optB88-vdW": [3.3, 5.0, 6.1], "RPBE": [3.2, 4.8, 6.0], "range": [0.8, 0.7, 0.6], "range_without_RPBE": [0.8, 0.7, 0.6]}}, "backward": {"rev-vdW-DF2_zero_point_change_to_the_top_eV": -0.01, "rev-vdW-DF2_prefactor_over_the_top_at_300_°C_per_s": "4.9e+12", "log10_rate_constant_per_s": {"rev-vdW-DF2": [2.4, 4.2, 5.5], "r²SCAN+rVV10": [1.3, 3.3, 4.7], "optB88-vdW": [0.8, 2.9, 4.3], "RPBE": [9.3, 9.9, 10.3], "range": [8.5, 7.0, 6.0], "range_without_RPBE": [1.6, 1.3, 1.2]}}, "from_the_gas": {"about": "Of an ideal gas that is trapped at every collision, and then either leaves or takes this step, on 15 sites a nm².", "collisions_per_site_and_s_at_10_Pa": [5700.0, 5100.0, 4700.0], "log10_chance_per_collision": {"rev-vdW-DF2": [-4.6, -4.5, -4.4], "r²SCAN+rVV10": [-1.5, -1.9, -2.2], "optB88-vdW": [-2.5, -2.8, -2.9], "RPBE": [-18.9, -16.3, -14.4], "range": [17.4, 14.4, 12.2], "range_without_RPBE": [3.1, 2.6, 2.2]}}}, "in_rev-vdW-DF2": {"apart": {"Ti(C6H6)2*": "no bond to the slab", "Ti(cyclo[CCHCHCHCHCH])(C6H6)*": "Ti to 1 N and 4 Ti; C to 1 Ti", "H*": "H to 1 Ti"}, "along_the_path": {"before": {"eV_against_the_top_on_the_structures_mesh": -1.04, "parting_C10–H11_Å": 1.09, "bonded": "no bond to the slab"}, "top": {"eV_against_the_top_on_the_structures_mesh": 0.0, "parting_C10–H11_Å": 1.52, "bonded": "C to 1 Ti"}, "after": {"eV_against_the_top_on_the_structures_mesh": -0.56, "parting_C10–H11_Å": 2.53, "bonded": "C to 1 Ti; H to 1 Ti"}}, "at_the_top": {"bonds_to_the_slab_Å": {"C10–Ti(s)": [2.24]}, "own_bonds_Å": {"Ti1–C2": 2.29, "Ti1–C4": 2.3, "C2–C4": 1.42, "Ti1–C6": 2.29, "C4–C6": 1.42, "Ti1–C8": 2.27, "C6–C8": 1.42, "Ti1–C10": 2.29, "C8–C10": 1.45, "Ti1–H11": 1.87, "Ti1–C12": 2.26, "C2–C12": 1.42, "C10–C12": 1.45, "Ti1–C14": 2.27, "Ti1–C16": 2.32, "C14–C16": 1.42, "Ti1–C18": 2.29, "C16–C18": 1.41, "Ti1–C20": 2.31, "C18–C20": 1.43, "Ti1–C22": 2.36, "C20–C22": 1.42, "Ti1–C24": 2.31, "C14–C24": 1.44, "C22–C24": 1.41}, "bader_charge_e": -0.47, "bader_charges_e": {"Ti1": 1.39, "C2": -0.13, "C4": -0.13, "C6": -0.13, "C8": -0.15, "C10": -0.33, "C12": -0.16, "C14": -0.15, "C16": -0.1, "C18": -0.14, "C20": -0.16, "C22": -0.1, "C24": -0.15}, "work_function_eV": {"clean": 3.18, "with_it": 2.9}, "d_band_centre_of_the_bonded_atoms_when_clean_eV": 0.79, "moment_of_the_cell_μB": 0.7, "largest_move_of_a_slab_atom_Å": 0.16, "wavenumbers_cm-1": "877i 38 44 49 50 81 91 124 166 167 247 281 315 331 380 383 407 423 440 518 586 599 601 607 614 646 705 716 728 752 779 786 796 812 847 878 889 899 939 953 968 988 990 997 1008 1016 1097 1102 1115 1128 1134 1209 1297 1310 1330 1353 1382 1392 1411 1418 1427 1440 1462 1475 3017 3022 3066 3081 3085 3091 3098 3101 3108 3111 3115", "structure_Å": "Ti1 0.00 0.00 3.78; C2 -2.08 0.76 4.38; H3 -2.34 1.67 4.91; C4 -1.83 -0.44 5.10; H5 -1.89 -0.44 6.19; C6 -1.49 -1.62 4.40; H7 -1.29 -2.54 4.96; C8 -1.39 -1.61 2.99; H9 -1.06 -2.53 2.49; C10 -1.60 -0.42 2.20; H11 -0.15 -0.07 1.91; C12 -1.97 0.77 2.97; H13 -2.10 1.72 2.44; C14 1.59 -0.83 5.17; H15 1.57 -1.76 5.73; C16 1.13 0.37 5.77; H17 0.71 0.34 6.77; C18 1.08 1.58 5.04; H19 0.65 2.47 5.49; C20 1.63 1.63 3.71; H21 1.64 2.56 3.15; C22 2.23 0.46 3.19; H23 2.66 0.49 2.18; C24 2.18 -0.77 3.86; H25 2.61 -1.67 3.41; Ti(s) -2.04 -0.54 0.01"}}, "notes": ["Ti(C6H6)2* is taken as it lands from the gas, with no full bond from its Ti to the slab. A form with one may be much lower, and may be the one in which it lands on another face.", "Whatever has over nine atoms other than H is in a wider cell than the rest. Each energy is taken against its own cell's clean slab.", "In RPBE the reactant lies above the free molecule at this structure, so that method's rates here mean little."], "run_times": ["a search for a fragment's poses with the learned potential PET-MAD (145 atoms): 1,241 s on 16 vCPUs (AMD EPYC).", "a search for a step's saddles with the learned potential PET-MAD (145 atoms): 3,336 s on 16 vCPUs (Intel Xeon).", "rev-vdW-DF2 search for a saddle and its ends in our DFT code, with the learned potential PET-MAD choosing the steps, 2 runs (145 atoms): 4,995 to 14,700 s each on 16 vCPUs (Intel Xeon).", "rev-vdW-DF2 relaxation of a slab in our DFT code (120 atoms): 53 s on 16 vCPUs (AMD EPYC).", "rev-vdW-DF2 single point on a slab in our DFT code, with a search for lower electronic states, 3 runs (120 to 145 atoms): 42 to 808 s each on 16 vCPUs (AMD EPYC, Intel Xeon).", "r²SCAN+rVV10 single point on a slab in our DFT code, with a search for lower electronic states, 2 runs (120 to 145 atoms): 413 to 739 s each on 16 vCPUs (AMD EPYC, Intel Xeon).", "optB88-vdW single point on a slab in our DFT code, with a search for lower electronic states, 2 runs (120 to 145 atoms): 58 to 590 s each on 16 vCPUs (AMD EPYC).", "RPBE single point on a slab in our DFT code, with a search for lower electronic states, 2 runs (120 to 145 atoms): 42 to 383 s each on 16 vCPUs (AMD EPYC, Intel Xeon).", "searches for saddles and their ends with a learned potential, and not DFT (145 atoms): 41 s on one shared H100.", "rev-vdW-DF2 force constants of an adsorbate by finite differences in our DFT code, 5 runs (145 atoms): 1,127 to 4,287 s each on 16 vCPUs (AMD EPYC, Intel Xeon)."]}